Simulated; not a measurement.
{"material": "amorphous SiO₂/largely crystalline HfO₂ with an oxide layer of 75% Ga and 25% C", "family": "dipole layers between amorphous silica and largely crystalline hafnia", "design": {"dopant": "C", "codopant": "Ga", "share": 75}, "added_cations_1e14_per_cm2": {"C": 1.81, "Ga": 5.44}, "method": "Learned potentials made this structure. NEP89 quenched the two films, and PET-MAD relaxed them, and then, with every mass set to 25 u, melted the middle of the stack at 5000 K, held it at 3200 K for 4.5 ps, cooled it to 1400 K in 9 ps and then to 100 K, and relaxed it. r²SCAN at 500 eV (PAW, Γ point, dipole correction) then relaxed it for up to 12 steps, towards 0.12 eV/Å. Atoms tagged 0 stayed where the potentials put them, and those tagged 2 moved as one body. The undoped stacks' and crystalline oxides' values were calculated beforehand in the DFT code, with the same PAW files. A threshold shift is the vacuum step of a blank, which is the same stack with a layer of HfO₂, less this stack's. In trials with C alone, no chain of bonds joined the silica to the hafnia in 12 of 16 cells. The shift of such a cell is that of two separate faces with the oxide between them, and not of a bonded gate stack. About half of the carbon was free CO₂.", "check_against_measurements": "This method missed its check: for six elements, differences between mean shifts were 0.32 V off, where 0.25 was allowed and predicting no change gives 0.44. That supports a large change's direction, and not its size. The other quantities are unchecked. No measured shift was compared for C. No measured shift was compared for Ga.", "limits": "There is no silicon channel, gate metal or fixed charge, and the layer was put at the interface by hand. The potentials have no explicit long-range electrostatics. PET-MAD's energies favour large dipoles more than r²SCAN's do, so it probably exaggerates differences between layers. The slab's free faces can set its gap. The melt's height is fixed by an assumed volume for each oxide, which the added thickness mostly repeats.", "note": "This is one small glass. Its step scatters from glass to glass by 0.6 to 1.2 V, depending on the layer, so only the mean of many is a prediction. A state's shares are as the DFT code divides it among the atoms, and another division would give other shares.", "zero_of_the_shifts": "The blank only adds HfO₂ to HfO₂, which should shift nothing, yet its vacuum step lies 0.26 ± 0.05 V from that of the stack with no layer, for an unknown cause. So the zero of these shifts is unsure by about that much, and those from the blank were mostly more negative than the measured ones.", "threshold_shift_of_all_cells_V": {"mean": 0.051, "standard_error": 0.082, "cells": 126, "mean_from_the_stack_with_no_layer": 0.314}, "r2SCAN": {"vacuum_step_hafnia_less_silica_eV": -1.08, "slab_gap_eV": 4.146, "highest_filled_state_shares": {"O": 0.96, "Si": 0.0, "Hf": 0.04, "Ga": 0.0, "C": 0.0}, "lowest_empty_state_shares": {"O": 0.52, "Si": 0.02, "Hf": 0.32, "Ga": 0.12, "C": 0.02}, "threshold_shift_V": -0.335, "largest_force_left_eV_per_angstrom": 0.094, "dopants": {"C": {"effective_coordination_number": 2.43, "oxygen_bond_angstrom": 1.222, "share_of_its_oxygens_on_Si": 0.0, "share_of_its_oxygens_on_Hf": 0.4}, "Ga": {"effective_coordination_number": 3.81, "oxygen_bond_angstrom": 1.85, "share_of_its_oxygens_on_Si": 0.33, "share_of_its_oxygens_on_Hf": 0.62}}, "Si_O_Si_bridges": 44, "oxygens_on_one_Si": 9, "O_O_bonds": 0}, "structure_from_the_learned_potentials": {"cell_angstrom": [10.5, 10.5, 29.0], "elements": "O O O O O Si Si O Si Si Si O Si Si O O O Si O Si Si O O Si Si Si O O O O O Si O O O O O O O O Si O O O Si O O O O O O O O Si O O O Si Si O Si Si Si O Si O Si O O O O O Hf O O O Hf O Hf O O O O O O O Hf O O O Hf Hf O O O O Hf O O O O O O Hf Hf O Hf O Hf O O Hf O O Hf Hf O O Hf O Hf O Hf O Hf O Hf O O Hf O Hf O O Hf O O O O O O O Hf Hf O O O Ga Ga C Ga C O O O O O O Ga Ga O O Ga O O", "tags": "101011000000111100101101001100010011001110100001010111001011010010110110211222221212112212212221212111111112222111222112211211122212121221211211111111111111111111111", "positions_angstrom": [[9.67, 7.313, 10.816], [6.463, 9.793, 5.265], [7.79, 5.643, 12.26], [7.145, 3.904, 5.646], [6.264, 7.731, 12.118], [9.36, 0.729, 9.048], [5.062, 9.721, 6.103], [4.737, 3.018, 6.189], [2.286, 0.317, 6.183], [1.471, 7.931, 7.452], [6.609, 5.971, 8.538], [3.157, 4.156, 7.919], [10.281, 5.351, 14.459], [9.239, 5.891, 11.537], [8.658, 8.61, 14.159], [1.381, 4.524, 14.346], [5.326, 6.929, 8.164], [5.747, 4.28, 6.381], [2.839, 6.118, 12.703], [3.699, 2.698, 7.379], [0.206, 8.516, 10.294], [4.221, 2.178, 11.55], [3.79, 0.089, 5.547], [2.87, 5.122, 13.994], [8.681, 3.822, 6.214], [6.807, 9.943, 8.532], [9.895, 9.887, 9.818], [4.151, 7.487, 10.625], [4.597, 8.189, 5.993], [6.177, 4.528, 7.932], [0.676, 4.201, 8.558], [3.661, 1.72, 10.055], [8.748, 3.639, 7.834], [8.982, 10.395, 5.326], [10.179, 5.682, 12.861], [6.707, 6.457, 10.05], [1.889, 9.407, 6.894], [8.011, 6.479, 7.817], [9.735, 2.164, 9.753], [7.712, 0.678, 9.068], [2.176, 4.123, 9.203], [4.516, 2.015, 8.598], [2.07, 2.009, 13.17], [9.978, 0.842, 7.542], [9.97, 1.032, 5.926], [5.452, 10.163, 7.642], [8.366, 7.775, 5.503], [2.323, 2.669, 9.898], [2.732, 6.909, 7.199], [1.14, 8.022, 9.045], [0.962, 0.732, 5.319], [3.316, 0.151, 10.108], [4.541, 1.363, 14.104], [3.675, 6.024, 11.306], [9.45, 2.54, 5.567], [2.49, 1.681, 7.056], [5.878, 6.164, 14.138], [7.912, 9.303, 5.844], [5.819, 7.769, 10.568], [6.302, 9.095, 9.822], [9.066, 6.73, 6.558], [6.301, 6.155, 12.592], [4.341, 6.862, 6.854], [4.889, 5.607, 5.949], [3.668, 2.307, 13.116], [9.337, 5.275, 5.876], [9.729, 3.692, 9.149], [3.908, 9.23, 12.83], [0.046, 7.358, 6.888], [2.712, 5.267, 10.242], [9.347, 4.708, 10.382], [7.828, 9.237, 7.478], [9.607, 9.383, 22.195], [0.398, 0.588, 18.926], [9.218, 4.167, 17.889], [0.22, 0.633, 21.916], [6.939, 7.633, 23.286], [5.787, 2.383, 23.725], [4.348, 2.381, 22.206], [2.979, 9.375, 23.668], [7.072, 8.416, 15.636], [0.535, 5.884, 23.731], [9.805, 1.722, 12.853], [5.788, 5.886, 23.725], [7.78, 0.719, 18.535], [1.51, 3.058, 19.433], [6.94, 4.134, 23.291], [2.978, 5.878, 23.679], [7.316, 6.082, 19.648], [0.221, 4.131, 21.919], [9.604, 2.383, 22.198], [9.022, 7.426, 19.464], [2.942, 0.632, 21.72], [5.468, 4.131, 21.909], [2.979, 2.374, 23.684], [0.454, 6.672, 15.336], [9.606, 5.883, 22.194], [5.442, 0.48, 17.14], [0.536, 2.38, 23.735], [3.742, 7.369, 17.566], [7.916, 7.865, 17.883], [6.777, 9.841, 13.906], [9.3, 2.522, 20.115], [2.36, 1.003, 19.656], [7.121, 9.803, 17.468], [10.375, 7.262, 17.838], [4.999, 7.007, 15.673], [5.469, 7.629, 21.9], [4.35, 5.879, 22.205], [2.945, 7.619, 21.72], [8.226, 2.387, 23.663], [5.608, 6.821, 18.819], [6.984, 3.14, 16.185], [4.35, 5.753, 19.964], [1.688, 7.628, 23.305], [1.686, 4.128, 23.311], [8.195, 4.133, 21.706], [4.084, 3.647, 17.582], [5.658, 2.507, 17.443], [8.195, 0.637, 21.706], [6.936, 0.634, 23.289], [9.822, 5.59, 20.029], [0.657, 0.082, 17.005], [8.226, 9.384, 23.656], [8.022, 4.114, 19.647], [1.771, 5.331, 18.26], [3.825, 9.564, 17.635], [2.943, 4.121, 21.727], [0.536, 9.381, 23.732], [4.352, 9.38, 22.197], [6.436, 3.239, 19.075], [1.688, 0.629, 23.307], [9.36, 9.304, 20.072], [0.223, 7.634, 21.911], [3.291, 4.104, 19.32], [5.788, 9.383, 23.719], [8.227, 5.887, 23.658], [3.398, 9.763, 19.594], [8.197, 7.631, 21.703], [3.934, 2.299, 20.012], [5.975, 6.068, 17.076], [5.466, 0.633, 21.904], [9.157, 7.676, 16.184], [1.805, 6.871, 16.949], [2.643, 0.752, 17.646], [9.774, 3.731, 14.786], [0.59, 1.461, 15.7], [8.482, 4.081, 16.137], [4.816, 10.076, 14.094], [8.71, 2.09, 12.66], [0.799, 2.582, 14.333], [7.501, 8.98, 14.475], [1.829, 8.92, 16.846], [4.505, 8.985, 15.596], [7.636, 2.444, 12.465], [5.107, 5.365, 11.743], [3.199, 6.04, 15.336], [8.747, 5.784, 15.349], [2.914, 9.473, 11.41], [0.315, 4.348, 18.915], [3.821, 3.849, 13.727], [9.304, 9.694, 16.653], [9.156, 0.686, 19.706], [5.68, 8.832, 18.534], [1.236, 8.858, 11.479]]}, "structure_after_r2SCAN": {"cell_angstrom": [10.5, 10.5, 29.0], "elements": "O O O O O Si Si O Si Si Si O Si Si O O O Si O Si Si O O Si Si Si O O O O O Si O O O O O O O O Si O O O Si O O O O O O O O Si O O O Si Si O Si Si Si O Si O Si O O O O O Hf O O O Hf O Hf O O O O O O O Hf O O O Hf Hf O O O O Hf O O O O O O Hf Hf O Hf O Hf O O Hf O O Hf Hf O O Hf O Hf O Hf O Hf O Hf O O Hf O Hf O O Hf O O O O O O O Hf Hf O O O Ga Ga C Ga C O O O O O O Ga Ga O O Ga O O", "tags": "101011000000111100101101001100010011001110100001010111001011010010110110211222221212112212212221212111111112222111222112211211122212121221211211111111111111111111111", "positions_angstrom": [[9.657, 7.347, 10.712], [6.463, 9.793, 5.265], [7.903, 5.607, 12.168], [7.145, 3.904, 5.646], [6.25, 7.619, 12.127], [9.35, 0.74, 9.038], [5.062, 9.721, 6.103], [4.737, 3.018, 6.189], [2.286, 0.317, 6.183], [1.471, 7.931, 7.452], [6.609, 5.971, 8.538], [3.157, 4.156, 7.919], [10.517, 5.272, 14.176], [9.312, 5.901, 11.406], [8.924, 8.538, 13.762], [1.586, 4.428, 14.11], [5.326, 6.929, 8.164], [5.747, 4.28, 6.381], [3.034, 6.098, 12.62], [3.699, 2.698, 7.379], [0.201, 8.549, 10.268], [4.402, 2.067, 11.435], [3.79, 0.089, 5.547], [3.085, 5.026, 13.834], [8.681, 3.822, 6.214], [6.807, 9.943, 8.532], [9.882, 9.907, 9.801], [4.209, 7.466, 10.535], [4.597, 8.189, 5.993], [6.177, 4.528, 7.932], [0.676, 4.201, 8.558], [3.666, 1.713, 10.012], [8.748, 3.639, 7.834], [8.982, 10.395, 5.326], [10.385, 5.667, 12.602], [6.775, 6.522, 10.021], [1.889, 9.407, 6.894], [8.011, 6.479, 7.817], [9.752, 2.162, 9.748], [7.704, 0.7, 9.036], [2.173, 4.14, 9.192], [4.516, 2.015, 8.598], [2.286, 1.834, 13.016], [9.978, 0.842, 7.542], [9.97, 1.032, 5.926], [5.452, 10.163, 7.642], [8.366, 7.775, 5.503], [2.368, 2.729, 9.952], [2.732, 6.909, 7.199], [1.162, 8.061, 9.04], [0.962, 0.732, 5.319], [3.171, 0.186, 9.998], [4.785, 1.296, 13.993], [3.754, 6.008, 11.171], [9.45, 2.54, 5.567], [2.49, 1.681, 7.056], [5.967, 5.813, 13.946], [7.912, 9.303, 5.844], [5.84, 7.792, 10.569], [6.327, 9.135, 9.855], [9.066, 6.73, 6.558], [6.368, 5.992, 12.414], [4.341, 6.862, 6.854], [4.889, 5.607, 5.949], [3.878, 2.192, 12.996], [9.337, 5.275, 5.876], [9.737, 3.674, 9.12], [4.076, 9.337, 12.569], [0.046, 7.358, 6.888], [2.678, 5.335, 10.171], [9.333, 4.727, 10.273], [7.828, 9.237, 7.478], [9.966, 9.225, 21.794], [0.721, 0.421, 18.576], [9.532, 4.03, 17.501], [0.579, 0.475, 21.514], [7.297, 7.474, 22.885], [6.146, 2.225, 23.324], [4.706, 2.223, 21.805], [3.338, 9.216, 23.267], [7.368, 8.272, 15.261], [0.894, 5.725, 23.33], [9.95, 1.368, 12.781], [6.146, 5.728, 23.324], [8.116, 0.58, 18.139], [1.836, 2.896, 19.051], [7.298, 3.975, 22.89], [3.337, 5.72, 23.278], [7.655, 5.943, 19.27], [0.579, 3.973, 21.518], [9.963, 2.225, 21.797], [9.351, 7.282, 19.097], [3.301, 0.473, 21.319], [5.826, 3.973, 21.508], [3.338, 2.215, 23.283], [0.743, 6.585, 15.031], [9.965, 5.725, 21.793], [5.755, 0.34, 16.753], [0.894, 2.222, 23.334], [4.064, 7.255, 17.287], [8.26, 7.781, 17.524], [7.052, 9.805, 13.623], [9.637, 2.376, 19.712], [2.68, 0.864, 19.297], [7.423, 9.682, 17.086], [10.703, 7.165, 17.507], [5.273, 6.861, 15.436], [5.828, 7.471, 21.499], [4.709, 5.721, 21.804], [3.304, 7.461, 21.318], [8.585, 2.229, 23.262], [5.935, 6.719, 18.524], [7.262, 2.988, 15.826], [4.693, 5.586, 19.602], [2.046, 7.47, 22.904], [2.044, 3.97, 22.91], [8.554, 3.975, 21.305], [4.395, 3.546, 17.202], [5.936, 2.368, 17.082], [8.554, 0.479, 21.305], [7.295, 0.476, 22.888], [10.159, 5.432, 19.634], [0.99, -0.015, 16.667], [8.585, 9.226, 23.255], [8.346, 3.969, 19.255], [2.092, 5.204, 17.942], [4.146, 9.445, 17.296], [3.302, 3.963, 21.326], [0.895, 9.223, 23.331], [4.711, 9.221, 21.796], [6.768, 3.082, 18.694], [2.046, 0.471, 22.906], [9.688, 9.163, 19.692], [0.582, 7.476, 21.51], [3.606, 3.97, 18.944], [6.146, 9.225, 23.318], [8.586, 5.729, 23.257], [3.713, 9.609, 19.241], [8.556, 7.473, 21.302], [4.271, 2.152, 19.604], [6.318, 5.958, 16.798], [5.824, 0.475, 21.503], [9.489, 7.605, 15.838], [2.104, 6.781, 16.665], [2.983, 0.638, 17.299], [9.957, 3.635, 14.383], [0.831, 1.533, 15.57], [8.729, 3.972, 15.784], [5.098, 10.012, 13.856], [8.87, 1.763, 12.546], [0.991, 2.502, 14.096], [7.779, 8.893, 14.12], [2.169, 8.818, 16.49], [4.801, 8.829, 15.27], [7.809, 2.139, 12.308], [5.18, 5.258, 11.497], [3.44, 5.899, 15.175], [9.03, 5.694, 15.061], [2.836, 9.591, 11.376], [0.636, 4.179, 18.529], [4.002, 3.742, 13.549], [9.658, 9.593, 16.233], [9.466, 0.538, 19.333], [6.02, 8.725, 18.195], [1.202, 8.89, 11.482]]}, "run_times": ["melt and quench of 2 cells with the learned potential PET-MAD, 64 runs (165 atoms): 2,053 to 5,381 s each on 4 vCPUs (AMD EPYC, Intel Xeon).", "r²SCAN relaxation, 126 runs (165 atoms): 139 to 1,157 s each on 16 vCPUs (AMD EPYC, Intel Xeon).", "HSE06 single point, 4 runs (165 atoms): 400 to 751 s each on 16 vCPUs (AMD EPYC, Intel Xeon)."]}